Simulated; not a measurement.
{"formula": "LiTaO3", "space_group": "R-3c", "property": "electronic permittivity and Born charges", "method": {"name": "HSE06 perturbation theory, with the ions held, on the structure from r²SCAN", "program": "dft", "known_error": "In our tests of HSE06 on 19 crystals without moments, the electronic permittivity was typically 2% from the measured one, and at worst 35% too low."}, "notes": ["The indices and the reflectance, at normal incidence, hold well below the gap and above the vibrations, and the polarisability is by Clausius and Mossotti's relation. A single permittivity is a mean over directions, and the single index and the reflectance follow from the mean electronic permittivity. The principal indices are listed lowest first, and the birefringence is their spread.", "Tensors have x along a and y in the plane of a and b, and a Born tensor is that of the atom at its site's listed position, with a row for each direction of the field.", "The values leave out spin–orbit coupling.", "The remaining notes are on the crystal's structure and ground state.", "In a wide-gap oxide of Ti, V, Nb, Ta, Mo or W, the gap in r²SCAN is typically 0 to 15% below the measured edge of absorption, by our tests."], "caution": "Some of these results are doubtful; see the notes after them.", "structure": {"cell": {"a": 5.181, "c": 13.685}, "sites": [["Li", "6a", 0, 0, 0.25], ["Ta", "6b", 0, 0, 0], ["O", "18e", 0.379, 0, 0.25]], "relaxed_in": "r²SCAN", "starting_structure": "a calculated one from the Open Quantum Materials Database"}, "values": {"electronic_permittivity": 4.54, "refractive_index": 2.13, "principal_refractive_indices": [2.107, 2.107, 2.178], "birefringence": 0.071, "reflectance_below_the_gap": 0.13, "electronic_polarisability_Å3_per_formula_unit": 6.85, "electronic_permittivity_tensor": [[4.44, 0, 0], [0, 4.44, 0], [0, 0, 4.74]], "born_charges_e": [{"site": "Li", "mean": 1.13, "tensor": [[1.15, 0, 0], [0, 1.15, 0], [0, 0, 1.1]]}, {"site": "Ta", "mean": 7.69, "tensor": [[7.49, -1.51, 0], [1.51, 7.49, 0], [0, 0, 8.09]]}, {"site": "O", "mean": -2.94, "tensor": [[-1.76, 0, 0], [0, -4.0, -1.97], [0, -2.04, -3.06]]}]}, "measured": ["Measured on LiTaO3 (R3c): electronic permittivity 4.527 (single crystal, along c, 300 K, polarized infrared reflectivity).", "Measured on LiTaO3 (R3c): electronic permittivity 4.497 (single crystal, in the basal plane, 300 K, polarized infrared reflectivity).", "Measured on LiTaO3 (R3c): electronic permittivity 4.53 (single crystal, along c, 300 K, infrared reflectivity fit).", "Measured on LiTaO3 (R3c): refractive index 2.18 (at 633 nm, zero field).", "Measured on LiTaO3 (R3c): refractive index 2.175 (single crystal, at 589 nm).", "Measured on LiTaO3 (R3c): refractive index 2.18.", "Measured on LiTaO3 (R3c): size of the birefringence 0.006 (single crystal, at 589 nm).", "Measured on LiTaO3 (R3c): size of the birefringence 0.002 (stoichiometric, negative sign)."], "ground_state": {"method": "r²SCAN", "program": "dft", "energy_above_hull_meV_per_atom": 17, "magnetic_order": "none"}, "notes_on_the_results": {"notes": ["The structure's stability wasn't tested in HSE06. In r²SCAN a vibration at Γ is imaginary, at 173i cm⁻¹.", "The remaining notes are on the crystal's structure and ground state.", "The crystal lies 17 meV per atom above another structure of this formula, a measured one (COD 2101846) in space group R3c."]}, "run_times": {"this_property": ["HSE06 single point (10 atoms, 3×3×3 k-mesh): 6 s on 16 vCPUs (AMD EPYC).", "HSE06 DFPT permittivity and Born charges with their ground state (10 atoms, 3×3×3 k-mesh, further k-points of its own for the field's response): 44 s on 16 vCPUs (AMD EPYC).", "Together these used 13 vCPU-minutes."]}}